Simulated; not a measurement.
{"formula": "RbOH", "space_group": "P2_1/m", "property": "elastic stiffness", "method": {"name": "r²SCAN, from the stresses under strains of about 1% with the atoms relaxed, at 0 K", "program": "dft", "known_error": "In our tests of r²SCAN on semiconductors and insulators without moments, the bulk modulus was typically 6% from the measured one (167 crystals), and the shear modulus 4%, mostly too high (57)."}, "notes": ["The constants are the independent ones, in Voigt's notation, with x along a and y in the plane of a and b.", "The first three moduli are a polycrystal's, as Hill's means of Reuss's and Voigt's bounds, and they give the sound speeds and the Debye temperature. The hydrostatic bulk modulus is a single crystal's, in the limit of zero pressure. The minimum conductivity is Cahill's estimate of what vibrations alone would carry in the same solid fully disordered, at high temperature, and isn't the crystal's.", "An elastically stable crystal can still have unstable vibrations.", "The remaining notes are on the crystal's structure and ground state.", "A real form can lie above another if it is made at high pressure or temperature. DFT can also misrank two forms, as r²SCAN puts rutile above anatase, and hcp Co above bcc.", "The gap in r²SCAN is typically 20 to 30% too narrow, by our tests."], "caution": "Some of these results are doubtful; see the notes after them.", "values": {"bulk_modulus_GPa": 20.6, "shear_modulus_GPa": 9.5, "young_modulus_GPa": 24.6, "poisson_ratio": 0.3, "elastically_stable": true, "elastic_constants_GPa": {"C11": 42.1, "C12": 20.1, "C13": 10.2, "C22": 38.3, "C23": 8.6, "C33": 32.3, "C44": 3.4, "C55": 7.2, "C66": 21.3, "C15": -0.3, "C25": -2.4, "C35": 0.1, "C46": 0.2}, "density_g_per_cm3": 3.38, "hydrostatic_bulk_modulus_GPa": 20.1, "bulk_modulus_bounds_GPa": [20.1, 21.2], "shear_modulus_bounds_GPa": [7.6, 11.3], "universal_anisotropy_index": 2.5, "bulk_over_shear_modulus": 2.18, "young_moduli_along_x_y_z_GPa": [30.4, 27.5, 29.3], "linear_compressibilities_along_x_y_z_per_TPa": [10.7, 15.6, 23.4], "longitudinal_sound_speed_km_per_s": 3.14, "transverse_sound_speed_km_per_s": 1.67, "mean_sound_speed_km_per_s": 1.87, "debye_temperature_K": 217, "minimum_lattice_thermal_conductivity_W_per_m_K": 0.55}, "measured": ["Measured: density 3.2 g/cm³ (298 K)."], "structure": {"cell": {"a": 4.157, "b": 4.181, "c": 5.968, "beta": 103.64}, "sites": [["Rb", "2e", 0.1746, 0.25, 0.2877], ["O", "2e", 0.323, 0.25, 0.7678], ["H", "2e", 0.4761, 0.25, 0.9165]], "relaxed_in": "r²SCAN", "starting_structure": "a calculated one from the Materials Project"}, "ground_state": {"method": "r²SCAN", "program": "dft", "energy_above_hull_meV_per_atom": 16, "magnetic_order": "none"}, "notes_on_the_results": {"notes": ["The crystal is so anisotropic that its polycrystal's shear modulus, and what follows from that, is only a rough guide.", "The remaining notes are on the crystal's structure and ground state.", "The crystal lies 16 meV per atom above another structure of this formula, one from the Materials Project in space group Cmc2_1."]}, "run_times": {"this_property": ["r²SCAN relaxation in a fixed cell for the elastic constants, 9 runs (6 atoms, 200 k-points): from 9 s to 34 s (both of those: 5 steps) on 4 vCPUs, summing to 2.7 min."]}}